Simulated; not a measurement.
{"formula": "Na3Sb", "space_group": "P6_3/mmc", "property": "relaxed structure and ground state", "method": {"name": "AM05", "program": "VASP 6.6.1", "in_general": "The crystal is relaxed with density functional theory in VASP, a plane-wave PAW code, using AM05, a GGA functional, with spin. DFT starts from a learned potential's guess (PET-MAD or PET-OMat) where that lies near the starting structure, and from the starting structure too where the guess goes far. A few collinear magnetic orders are tried wherever a moment survives, and the relaxation keeps the starting symmetry unless such an order lowers it. All this is at 0 K, for perfectly ordered crystals, without zero-point energy, spin–orbit coupling, a Hubbard U or long-range dispersion forces. VASP gives the energies, forces and stresses, and our own optimiser moves the atoms and the cell, with the stress corrected for the finite cutoff."}, "structure": {"cell": {"a": 5.346, "c": 9.506}, "sites": [["Na", "2b", 0, 0, 0.25], ["Na", "4f", "1/3", "2/3", 0.5824], ["Sb", "2c", "1/3", "2/3", 0.25]], "relaxed_in": "AM05", "starting_structure": "a measured one from the Crystallography Open Database", "before_relaxation": {"space_group": "P6_3/mmc", "cell": {"a": 5.355, "c": 9.496}, "sites": [["Na", "2b", 0, 0, 0.25], ["Na", "4f", "1/3", "2/3", 0.583], ["Sb", "2c", "1/3", "2/3", 0.25]]}}, "values": {"volume_Å3_per_atom": 29.41, "density_g_per_cm3": 2.69, "formation_energy_eV_per_atom": -0.397, "band_gap_eV": 0.41, "least_direct_gap_eV": 0.41, "magnetic_order": "none"}, "measured": ["Measured at an unlisted temperature: a = 5.355 Å and c = 9.496 Å (Zeitschrift für Physikalische Chemie, Abteilung B: Chemie der Elementarprozesse, Aufbau der Materie 37, 323, 1937; COD 1010292). Cells that old were often given in kX units, and so may be 0.2% too short. The relaxed volume is 0.2% smaller. In the measured cell, the relaxed fractional coordinates put every atom within 0.01 Å of its measured place."], "notes_on_the_results": {"notes": ["Relaxed Na₃Sb: space group P6_3/mmc, 8 atoms in the primitive cell, 29.41 Å³ per atom, 2.69 g/cm³", "Neighbours: Na1 has 3 Sb at 3.09 Å and 6 Na at 3.47 Å. Na2 has 4 Sb (1 at 3.16 and 3 at 3.47 Å) and 7 Na (1 at 3.19, 3 at 3.46 and 3 at 3.47 Å). Sb has 11 Na (3 at 3.09, 2 at 3.16 and 6 at 3.47 Å).", "Formation energy: −0.397 eV per atom, from bcc Na (space group Im-3m) and rhombohedral Sb (space group R-3m).", "Magnetism: no moments survive from a start with parallel spins.", "Band gap (AM05): 0.41 eV, direct, at Γ."]}, "run_times": {"this_calculation": ["VASP, AM05 single point, 2 runs (8 atoms): 23 s (144 k-points) and 41 s (32 k-points, spin-polarised, light settings) on 16 vCPUs (AMD EPYC).", "The learned potential PET-OMat, finite-difference Hessian to precondition DFT's relaxation (8 atoms): 7 s on 4 vCPUs (Intel Xeon).", "VASP, AM05 relaxation (8 atoms, 75 k-points, 3 steps): 56 s on 16 vCPUs (AMD EPYC).", "VASP, AM05 single point with band energies (8 atoms, 144 k-points, bands at 67 k-points): 50 s on 16 vCPUs (AMD EPYC).", "Together these used 46 vCPU-minutes."]}}